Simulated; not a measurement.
{"formula": "Au8Ga2Sn", "space_group": "C2/m", "property": "relaxed structure and formation energy", "method": {"name": "r²SCAN", "program": "dft", "known_error": "On alloys and other crystals with few anions or none in our tests, it missed measured formation enthalpies by 0.05 eV per atom and volumes by 1.5% on average. Its competing phases and elements may have used any of our builds. Put on one zero, their energies agreed within 0.13 meV per atom in nine of ten, but about one magnetic run in fifty ended in another state."}, "notes": ["A learned potential took the relaxation's first steps, and DFT finished it. No distortion of lower symmetry was looked for, except any that an order of spins or orbitals brings, so the crystal may be unstable against one.", "The values with spin–orbit coupling rest on a further run, with no atom moved. All the others leave it out.", "The hull is built from a list of measured and predicted phases of these elements, in the same method. Most of those were relaxed by a learned potential and then loosely by DFT, which in a few left the potential's cell as it was.", "In our tests the cohesive energies of 22 transition metals missed by 0.4 eV per atom on average, and a compound carries its elements' errors in proportion.", "The states at the Fermi level are averaged over about 0.1 eV.", "A label such as Au1 counts that element's sites, in the structure's order.", "The formation energy is relative to fcc Au, α-Ga and grey Sn.", "Our list of phases has no other structure of this formula, so none was compared.", "r²SCAN puts grey tin, the reference for Sn, about 0.1 eV per atom too far below white tin, the metal (against the real difference in Mehl et al., arXiv:2010.07168). So a metal's formation energy can be about 0.1 eV too high for each Sn atom, as our fit to measured intermetallics also finds, with a wide scatter. That changes its energy above the hull only where elemental Sn is a competing phase."], "structure": {"cell": {"a": 8.47, "b": 10.819, "c": 4.828, "beta": 110.51}, "sites": [["Au", "4g", 0, 0.2608, 0], ["Au", "4i", 0.3407, 0, 0.0586], ["Au", "8j", 0.1805, 0.1356, 0.5444], ["Ga", "4h", 0, 0.3584, 0.5], ["Sn", "2a", 0, 0, 0]], "relaxed_in": "r²SCAN", "before_relaxation": {"source": "a calculated one from the Alexandria database", "space_group": "C2/m", "cell": {"a": 8.471, "b": 10.963, "c": 4.781, "beta": 106.98}, "sites": [["Au", "4g", 0, 0.2575, 0], ["Au", "4i", 0.3419, 0, 0.0642], ["Au", "8j", 0.1815, 0.1356, 0.5525], ["Ga", "4h", 0, 0.3599, 0.5], ["Sn", "2a", 0, 0, 0]]}}, "values": {"formation_energy_eV_per_atom": -0.053, "energy_above_hull_meV_per_atom": 56, "cohesive_energy_eV_per_atom": 3.35, "band_gap_eV": 0.0, "states_at_fermi_level_per_eV_per_atom": 0.3, "unenhanced_sommerfeld_coefficient_mJ_per_K2_per_mol_of_atoms": 0.7, "density_g_per_cm3": 14.7, "volume_Å3_per_atom": 18.84, "magnetic_order": "none", "formation_energy_with_spin_orbit_eV_per_atom": -0.051, "band_gap_with_spin_orbit_eV": 0.0, "states_at_fermi_level_with_spin_orbit_per_eV_per_atom": 0.31, "dimensions_of_bonding": 3, "is_polar": false, "nearest_neighbours_Å": {"Au–Ga": 2.59, "Au–Sn": 2.8}, "neighbours": {"Au1": "2 Ga at 2.64 Å, 1 Sn at 2.82 Å and 8 Au at 2.87 to 3.37 Å", "Au2": "2 Ga at 2.59 Å, 7 Au (5 at 2.79 to 2.98 and 2 at 3.42 Å) and 1 Sn at 2.80 Å", "Au3": "2 Ga at 2.79 and 2.82 Å, 8 Au at 2.79 to 3.42 Å and 2 Sn at 2.93 and 3.42 Å", "Ga": "8 Au at 2.59 to 2.82 Å and 1 Ga at 3.06 Å", "Sn": "12 Au (8 at 2.80 to 2.93 and 4 at 3.42 Å) [distorted cuboctahedron]"}, "lowest_mixture_of_other_formulas": [{"formula": "Au3Ga2", "space_group": "Pnma", "share_of_atoms": 0.455, "formation_energy_eV_per_atom": -0.187, "structure_is_from": "Alexandria"}, {"formula": "Au", "share_of_atoms": 0.364}, {"formula": "AuSn", "space_group": "P6_3/mmc", "share_of_atoms": 0.182, "formation_energy_eV_per_atom": -0.13, "structure_is_from": "the Materials Project"}], "energy_above_that_mixture_meV_per_atom": 56}, "notes_on_the_results": {"notes": ["No lower state came from starting with parallel spins."]}, "run_times": {"relaxation_and_ground_state": ["The learned potential PET-MAD, first guess at the structure, which DFT may not use (11 atoms): 10 s on 4 vCPUs (AMD EPYC).", "r²SCAN single point, 2 runs (11 atoms): 25 s (45 k-points, spin-polarised) and 26 s (200 k-points, light settings) on 4 vCPUs (Intel Xeon).", "r²SCAN single point, 3 runs (11 atoms): from 21 s to 26 s (both of those: 200 k-points, spin-polarised, light settings) on 16 vCPUs (Intel Xeon), summing to 69 s.", "r²SCAN relaxation, 2 runs (11 atoms): 38 s (200 k-points, 8 steps) and 47 s (480 k-points, 7 steps) on 16 vCPUs (Intel Xeon).", "r²SCAN single point with band energies (11 atoms, 224 k-points, bands at 314 k-points): 29 s on 16 vCPUs (Intel Xeon).", "r²SCAN single point with density of states (11 atoms, 90 k-points, 720-point k-mesh for the density of states): 26 s on 16 vCPUs (Intel Xeon).", "r²SCAN+SOC single point with density of states (11 atoms, 90 k-points, 720-point k-mesh for the density of states): 66 s on 16 vCPUs (AMD EPYC).", "Together these used 77 vCPU-minutes."]}}